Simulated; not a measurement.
{"what": "the O 1s and In 3d XPS lines at a defect", "defect": "a vacancy of Ga", "passivant": "2 H", "place": "3.0 Å into the amorphous InGa₃Zn₂O₈ from interface 1, amorphous InGa₃Zn₂O₈ under amorphous HfO₂", "stack": "amorphous HfO₂ on amorphous InGa₃Zn₂O₈", "model": "The clean cell has 260 atoms and is 11.0 × 11.0 Å in the plane. It repeats 14 Å of amorphous InGa₃Zn₂O₈ and 12 Å of amorphous HfO₂, with no vacuum. The periodic stack has 14 Å of amorphous InGa₃Zn₂O₈ and 12 Å of amorphous HfO₂, with two abrupt interfaces and no hydrogen. Both glasses were melted and quenched together, with walls to keep their cations from mixing, on the learned potential NEP89, and then annealed on the learned potential PET-MAD, while a restraint kept the layers from polarising along the normal. This one was chosen from 8 that r²SCAN relaxed, by their energies, gaps, built-in fields and odd coordinations. It was quenched as InGaZnO₄, and Ga then replaced half of the In, evenly in depth and on the sites with fewer neighbours. r²SCAN aged it by keeping whichever of 601 local disturbances lowered it, and relaxed its atoms and its period at a fixed area. The glass rearranged on that replacement, with atoms moving by up to 2.3 Å, so a site may have other neighbours than in the InGaZnO₄ stack. It is one model of many possible local structures.", "method": "XPS binding energies by ΔSCF in VASP 6.6.1, with plane waves to 420 eV and PAW potentials, in the screened hybrid HSE06, the meta-GGA r²SCAN and the GGA PBEsol, each self-consistent. A binding energy is the total energy with one core electron taken from one atom, less the ground state's, with the atoms held. The valence electrons relax about the hole. The hole is spherical and has no spin, and the other core electrons are frozen, so there are no multiplets, spin–orbit splittings, satellites or widths. The structures were relaxed beforehand in our DFT code's HSE06. The runs have the one k-point (¼, ¼, ¼). The electron leaves the cell, and the hole's periodic images are removed by this study's own solution of Komsa and Pasquarello's model, with the layers' calculated optical permittivities. That leaves a lone hole at its nearest interface, with the thick layer on each side going on for ever, and with any layer of under 8.5 Å between them as it is. No layer has free carriers. The defect has the lowest form that a search found near its site, from starts that were built by rule or proposed by learned potentials. It's named as it was built, and its bonds show what it became. Only a few of the added and near atoms have a hole. Most near ones were picked for a bond to an added atom or for the largest change of their potential in our DFT code, so they aren't typical. Each charge has the spin that a search for lower electronic states found in our DFT code, and keeps it with the hole. Of the charges that stayed at the defect, those given are up to three that HSE06 has lowest as the Fermi level crosses the upper half of the gap of amorphous InGa₃Zn₂O₈, with the one at its top, and the neutral one of a bare O vacancy. None under −4 was tried, and those over +4 only for some impurities and added protons. The defect's own images are removed by that model too, with static permittivities, and its cell is lined up with the clean stack at the far atoms. The PAW files are Ga_d, H, Hf_sv_GW, In_d, O and Zn. VASP's warning from BRMIX comes once, as a charged cell's run starts from neutral atoms' densities, and is harmless there. Where mixing didn't settle, a run went on by direct minimisation, and any error from FEXCP is that first try's.", "known_errors": "Against measurements, this study's HSE06 values (r²SCAN's at metals) were off on average by 0.32 eV (28.4%) in 55 shifts of atoms at interfaces or defects (with the right sign in 50 of the 51 of 0.3 eV or more), 0.33 eV (12.1%) in 16 shifts between layers (with the right sign in 16 of the 16 of 0.3 eV or more) and 0.42 eV (42% of a typical shift of 1 eV) in 38 lines counted from another element's or from a metal's Fermi level. Our marks are 25% with nine right signs in ten for each of the first two groups, and 0.5 eV for the third. By those, the first misses. Without GeO₂'s values, whose miss led us to change Ge's PAW file, the first group was 0.29 eV (26.6%) off, and the first misses. 49 more measured values have no calculated one. A measured peak's assignment to a bonding is itself often inferred, and some were measured on another shell, as Ga's and Ge's 3d. Of the shifts in the first two groups, O's 12 were 0.50 eV (32.1%) off; In's 2 were 0.20 eV (41%) off, too small. As a test of the frozen core, HSE06's shifts between gas molecules were set against all-electron ΔSCF in PySCF: O 1s was, on average over 15 shifts, 0.02 eV (1%) off; In 3d was, in one shift, within 0.01 eV (1%). In r²SCAN, a cell of twice the area moved six shifts in three clean stacks by up to 0.04 eV (4% of a shift of 1 eV), and a 4 × 4 mesh of k-points by up to 0.01. A shift between two layers includes this model's interface dipole. Its error can only be judged from the band offsets, which have the functional's own error too. Over this study's defects the size checks average 0.02, 0.03 and 0.07 eV at charges 0, ±1 and ±2 (about 9, 3 and 6% of the initial-state changes), though far-reaching forms have none. At ±3 and ±4, where few have one, the correction for the defect's images averages 0.4 eV (25%). No higher charge has one, so those are the least sure. ", "notes": ["With the defect in charge +2, the passivant has left the defect's own atoms, and bonds to O79 and O237; O227 lies 1.6 Å from its own site in the clean stack; In23 lies 3.7 Å from its own site in the clean stack; 62 bonds beyond the defect's own atoms have formed or broken, so the changes include a rearrangement of the stack; the far atoms' levels scatter by up to 0.17 eV about the model of its charge (17% of a shift of 1 eV), so the correction and line-up that all its values share are less sure.", "With the defect in charge −1, 30 bonds beyond the defect's own atoms have formed or broken, so the changes include a rearrangement of the stack.", "An unpaired electron splits the lines of the atoms that it lies on, and the values are of the mean.", "No value is given where it wasn't run, as r²SCAN's hole had drawn electrons into an empty level. That is so in HSE06 for O227 in charge +2.", "No value is given where the hole pulls an empty level under the filled ones, and draws electrons into it, which sudden photoemission need not do. That is so in r²SCAN and PBEsol for O227 in charge +2, and in PBEsol for In23 in charge +2."], "conventions": "A shift is positive where the binding energy is higher, and counts from a layer's mean line in the clean stack: O 1s and In 3d from that of the amorphous InGa₃Zn₂O₈ and O 1s from that of the amorphous HfO₂. A mean line is that of the layer's regular inner atoms, with their mean initial state and the mean screening of up to three of them. A shift's initial-state part is that of the core's Kohn–Sham level in the ground state, and its final-state part is the rest, which comes from how the hole is screened. Where both layers have an element, each atom's shift counts from the layer in which it lies. No shift between the two layers is given, since this model's interface dipole is probably far from a real stack's. Each binding energy is calculated as a difference from the same line in a gas, and put on an absolute scale by the measured O 1s at 539.9 eV in H₂O (as given in Huang, J. Chem. Theory Comput., 20, 7990, 2024). A shift uses no measured value. The valence edge of amorphous InGa₃Zn₂O₈ is its bulk's, at the layer's middle in the clean stack, in each functional's own bands, and a crystal's includes spin–orbit coupling. Its distance from this cell's last filled level is our DFT code's, with r²SCAN's for PBEsol. A measurement from the Fermi level is higher by that level's height over the edge. An IAO charge is an atom's charge in our DFT code's intrinsic atomic orbitals, in HSE06, without the hole. Atoms keep their numbers in the clean stack. A depth counts from the plane that divides two layers, which an interface's own atoms can lie on either side of. Interface 1 is amorphous InGa₃Zn₂O₈ under amorphous HfO₂. Interface 2 is amorphous InGa₃Zn₂O₈ over amorphous HfO₂. Added atoms follow the last. A change is an atom's binding energy with the defect, less its own in the clean stack. Places in Å count from the defect's centre, with z across the layers. In the model of the images the defect is three Gaussian charges of either sign, at that centre and 4 Å above and below it, which add up to its own and are fitted to the far atoms' levels.", "mean_lines_of_the_clean_stack": [{"line": "In 3d", "layer": "amorphous InGa₃Zn₂O₈", "inner_atoms": 5, "of_which_a_hole_counts_in_the_mean": 3, "shift_eV": "the zero", "In 3d binding energy from the valence edge of amorphous InGa₃Zn₂O₈, less that of gaseous InCl₃ from the vacuum, eV": {"HSE06": -11.18, "r²SCAN": -10.41, "PBEsol": -10.19}, "standard_deviation_of_their_initial_state_shifts_in_PBEsol_eV": 0.11, "slope_of_the_layer's_initial_state_shifts_along_z_in_PBEsol_eV_per_nm": 0.4, "part of the line that is screening by the other layers, in the continuum model, eV": -0.01}, {"line": "O 1s", "layer": "amorphous InGa₃Zn₂O₈", "inner_atoms": 45, "of_which_a_hole_counts_in_the_mean": 3, "shift_eV": "the zero", "O 1s binding energy from the valence edge of amorphous InGa₃Zn₂O₈, eV": {"HSE06": 528.02, "r²SCAN": 528.84, "PBEsol": 529.15}, "standard_deviation_of_their_initial_state_shifts_in_PBEsol_eV": 0.37, "slope_of_the_layer's_initial_state_shifts_along_z_in_PBEsol_eV_per_nm": 0.4, "part of the line that is screening by the other layers, in the continuum model, eV": -0.01}, {"line": "O 1s", "layer": "amorphous HfO₂", "inner_atoms": 43, "of_which_a_hole_counts_in_the_mean": 3, "shift_eV": "the zero", "standard_deviation_of_their_initial_state_shifts_in_PBEsol_eV": 0.21, "slope_of_the_layer's_initial_state_shifts_along_z_in_PBEsol_eV_per_nm": 0.06, "part of the line that is screening by the other layers, in the continuum model, eV": 0.01}], "the_same_atoms_in_the_clean_stack": [{"atom": "O237", "place": "0.2 Å into the amorphous InGa₃Zn₂O₈ from interface 1", "bonds_angstrom": {"Ga15": 1.899, "Zn57": 2.01, "Hf144": 2.05}, "bond_angles_degrees": [99, 100, 159], "iao_charge": -0.95, "O 1s shift, eV": {"HSE06": -0.76, "r²SCAN": -0.73, "PBEsol": -0.69}, "parts_of_PBEsol's_shift_eV": {"initial_state": -0.66, "final_state": -0.03}}, {"atom": "O227", "place": "2.5 Å into the amorphous InGa₃Zn₂O₈ from interface 1", "bonds_angstrom": {"Ga12": 1.79, "Ga21": 2.027, "In26": 2.08}, "bond_angles_degrees": [98, 120, 133], "iao_charge": -0.8, "O 1s shift, eV": {"HSE06": -0.48, "r²SCAN": -0.47, "PBEsol": -0.48}, "parts_of_PBEsol's_shift_eV": {"initial_state": -0.53, "final_state": 0.05}}, {"atom": "In23", "place": "1.6 Å into the amorphous InGa₃Zn₂O₈ from interface 1", "bonds_angstrom": {"O259": 2.135, "O113": 2.143, "O114": 2.229, "O90": 2.234, "O212": 2.31, "O196": 2.369, "O91": 2.444}, "iao_charge": 1.18, "In 3d shift, eV": {"HSE06": 0.03, "r²SCAN": 0.05, "PBEsol": -0.01}, "parts_of_PBEsol's_shift_eV": {"initial_state": 0.08, "final_state": -0.09}}], "with_the_defect": [{"charge": "+2", "net_spin_moment_mu_B": 1, "hirshfeld_spins_in_dft's_HSE06": {"O85": 0.48, "O227": 0.47}, "Fermi levels at which our DFT code's HSE06 has it lowest of the charges that stayed at the defect, in eV over the valence edge of amorphous InGa₃Zn₂O₈ where that layer comes nearest, in a gap of 2.86 eV": [0.0, 1.85], "place": "2.3 Å into the amorphous InGa₃Zn₂O₈ from interface 1", "new_bonds_angstrom": {"Ga11–O195": 2.26, "Ga15–O76": 1.84, "Ga21–O104": 1.97, "Ga21–O114": 1.91, "Ga22–O245": 2.17, "In23–O82": 2.38, "In23–O112": 2.11, "In23–O227": 2.23, "In23–O237": 2.17, "In26–O196": 2.25, "In32–O233": 2.25, "Ga33–O197": 1.92, "Ga33–O259": 1.86, "Zn41–O213": 2.07, "Zn41–O251": 2.21, "Zn42–O69": 2.12, "Zn51–O113": 1.98, "Zn54–O96": 2.05, "Zn55–O213": 1.96, "Zn57–O117": 1.96, "Zn58–O63": 2.15, "Zn58–O90": 2.04, "Zn60–O85": 2.14, "O79–H262": 0.97, "O85–O227": 1.29, "O136–Hf147": 2.32, "O137–Hf174": 2.18, "Hf171–O255": 2.45, "Hf172–O223": 2.64, "Hf173–O214": 2.19, "Hf178–O242": 2.11, "O237–H261": 0.97}, "broken_bonds_angstrom": {"Ga2–O91": 3.32, "Ga2–O195": 3.17, "Ga6–O93": 2.72, "Ga8–O211": 3.16, "Ga15–O237": 3.61, "Ga20–O197": 4.35, "Ga21–O85": 2.61, "Ga21–O227": 3.09, "In23–O90": 4.57, "In23–O91": 4.64, "In23–O113": 3.47, "In23–O114": 5.95, "In23–O259": 5.12, "In25–O116": 2.81, "In26–O227": 2.59, "In28–O132": 2.62, "Ga29–O251": 2.8, "Ga33–O79": 2.42, "Ga33–O213": 4.22, "In34–O115": 2.63, "Ga35–O62": 2.44, "Zn41–O76": 2.87, "Zn41–O85": 3.23, "Zn42–O112": 4.05, "Zn43–O69": 3.34, "Zn50–O96": 2.57, "Zn51–O114": 3.2, "Zn54–O234": 2.64, "Zn55–O182": 3.08, "Zn57–O85": 3.68, "Zn58–O82": 3.64, "Zn59–O209": 3.71, "Zn60–O72": 3.15, "O129–Hf179": 2.92, "O137–Hf170": 3.0, "O140–Hf179": 2.93, "Hf144–O195": 3.89, "Hf147–O259": 2.84, "Hf172–O242": 3.71}, "atoms_with_a_hole": [{"atom": "O237", "which": "bonded to the added H", "place": "0.1 Å into the amorphous InGa₃Zn₂O₈ from interface 1", "bonds_angstrom": {"H261": 0.965, "Zn57": 1.989, "In23": 2.17, "Hf144": 2.356}, "iao_charge": -0.87, "O 1s shift, eV": {"HSE06": 1.87, "r²SCAN": 1.84, "PBEsol": 1.67}, "parts_of_PBEsol's_shift_eV": {"initial_state": 0.99, "final_state": 0.68}, "change_eV": {"HSE06": 2.63, "r²SCAN": 2.56, "PBEsol": 2.37}, "parts_of_PBEsol's_change_eV": {"initial_state": 1.65, "final_state": 0.72}}, {"atom": "O227", "which": "3.6 Å from the defect's centre", "place": "2.1 Å into the amorphous InGa₃Zn₂O₈ from interface 1", "bonds_angstrom": {"O85": 1.294, "In23": 2.229}, "bond_angles_degrees": [124], "iao_charge": -0.21}, {"atom": "In23", "which": "1.5 Å from the defect's centre", "place": "2.3 Å into the amorphous InGa₃Zn₂O₈ from interface 1", "bonds_angstrom": {"O196": 2.035, "O112": 2.114, "O212": 2.143, "O237": 2.17, "O227": 2.229, "O82": 2.376}, "iao_charge": 1.22, "In 3d shift, eV": {"HSE06": 0.48, "r²SCAN": 0.44}, "change_eV": {"HSE06": 0.45, "r²SCAN": 0.39}}], "near_atoms_angstrom": {"In23": [-0.17, 1.54, -0.04], "O212": [1.6, 0.45, 0.51], "O196": [-1.74, 0.39, -0.63], "Hf144": [1.13, -0.21, 2.41], "O237": [-0.19, 1.72, 2.12], "O209": [-1.53, -2.32, -0.67], "O112": [0.19, 2.11, -2.05], "O90": [2.48, -2.11, -0.76], "H261": [0.4, 2.4, 2.47], "H262": [0.04, -3.04, -1.76], "O227": [-1.71, 3.13, 0.18], "O82": [1.11, 3.5, 0.34], "Zn57": [-1.57, 1.24, 3.47], "Ga33": [-1.26, -4.0, 0.01], "O193": [0.04, 0.23, 4.26], "O79": [0.38, -3.95, -1.76], "Zn58": [1.85, -3.98, -0.25], "O115": [-0.77, -2.76, -3.85], "O182": [2.71, 3.14, 2.86], "Zn60": [0.24, 4.77, 1.61], "Ga30": [0.0, -4.61, -3.43], "O190": [0.92, 2.61, 5.23]}, "PBEsol's initial-state changes of the near atoms' lines, with no hole, eV": {"In23 3d": 0.36, "O212 1s": 0.64, "O196 1s": -0.24, "Hf144 4f": 0.39, "O237 1s": 1.65, "O209 1s": 0.29, "O112 1s": -0.27, "O90 1s": 0.36, "O227 1s": 3.09, "O82 1s": 0.5, "Zn57 2p": 0.34, "Ga33 2p": 0.16, "O193 1s": 0.23, "O79 1s": 0.65, "Zn58 2p": 0.03, "O115 1s": 0.17, "O182 1s": -0.38, "Zn60 2p": 0.4, "Ga30 2p": 0.06, "O190 1s": 0.37}}, {"charge": "−1", "net_spin_moment_mu_B": 0, "Fermi levels at which our DFT code's HSE06 has it lowest of the charges that stayed at the defect, in eV over the valence edge of amorphous InGa₃Zn₂O₈ where that layer comes nearest, in a gap of 2.86 eV": [1.86, 2.86], "place": "2.9 Å into the amorphous InGa₃Zn₂O₈ from interface 1", "new_bonds_angstrom": {"Ga7–O181": 1.99, "Ga14–O121": 1.88, "Ga14–O209": 2.03, "Ga17–O245": 2.01, "Ga21–O237": 1.86, "Ga27–O70": 2.02, "In39–O204": 2.33, "Zn51–O113": 1.97, "Zn52–O124": 2.0, "Zn57–O117": 2.04, "Zn60–O213": 2.0, "O64–Hf173": 2.25, "Hf178–O242": 2.06, "O212–H262": 0.97, "O227–H261": 1.0}, "broken_bonds_angstrom": {"Ga7–O224": 2.67, "Ga14–O115": 2.92, "Ga14–O124": 4.08, "Ga20–O82": 2.79, "Ga21–O213": 3.04, "Ga21–O251": 3.26, "In23–O113": 2.9, "In23–O114": 3.11, "Ga29–O121": 3.23, "In39–O61": 3.24, "In39–O181": 2.77, "Zn50–O70": 3.14, "Zn51–O209": 3.72, "Zn57–O237": 2.89, "Zn60–O109": 2.78, "O89–Hf173": 3.12, "Hf172–O242": 3.29}, "atoms_with_a_hole": [{"atom": "O237", "which": "2.9 Å from the defect's centre", "place": "0.7 Å into the amorphous InGa₃Zn₂O₈ from interface 1", "bonds_angstrom": {"Ga21": 1.863, "Ga15": 1.932, "Hf144": 2.088}, "bond_angles_degrees": [100, 121, 131], "iao_charge": -0.8, "O 1s shift, eV": {"HSE06": -0.04, "r²SCAN": -0.04, "PBEsol": -0.04}, "parts_of_PBEsol's_shift_eV": {"initial_state": -0.21, "final_state": 0.17}, "change_eV": {"HSE06": 0.72, "r²SCAN": 0.68, "PBEsol": 0.65}, "parts_of_PBEsol's_change_eV": {"initial_state": 0.45, "final_state": 0.2}}, {"atom": "O227", "which": "bonded to the added H", "place": "2.5 Å into the amorphous InGa₃Zn₂O₈ from interface 1", "bonds_angstrom": {"H261": 0.997, "Ga21": 1.882, "In26": 2.119}, "bond_angles_degrees": [113, 115, 126], "iao_charge": -0.79, "O 1s shift, eV": {"HSE06": 0.82, "r²SCAN": 0.83, "PBEsol": 0.71}, "parts_of_PBEsol's_shift_eV": {"initial_state": 0.15, "final_state": 0.56}, "change_eV": {"HSE06": 1.31, "r²SCAN": 1.3, "PBEsol": 1.18}, "parts_of_PBEsol's_change_eV": {"initial_state": 0.68, "final_state": 0.5}}, {"atom": "In23", "which": "2.9 Å from the defect's centre", "place": "2.2 Å into the amorphous InGa₃Zn₂O₈ from interface 1", "bonds_angstrom": {"O196": 2.074, "O90": 2.079, "O259": 2.098, "O212": 2.271, "O91": 2.33}, "iao_charge": 1.15, "In 3d shift, eV": {"HSE06": -0.02, "r²SCAN": -0.01, "PBEsol": -0.03}, "parts_of_PBEsol's_shift_eV": {"initial_state": 0.04, "final_state": -0.07}, "change_eV": {"HSE06": -0.05, "r²SCAN": -0.06, "PBEsol": -0.03}, "parts_of_PBEsol's_change_eV": {"initial_state": -0.04, "final_state": 0.01}}], "near_atoms_angstrom": {"H261": [-1.01, -0.23, 0.06], "H262": [1.11, 0.08, -0.03], "O227": [-1.52, 0.53, 0.46], "O212": [1.47, -0.45, 0.7], "O196": [-0.79, -1.81, -0.15], "O112": [0.83, 1.03, -1.7], "Ga21": [-0.76, 2.01, 1.35], "O237": [0.81, 1.58, 2.25], "In23": [0.88, -2.64, 0.75], "Zn51": [-1.73, -1.72, 1.63], "O197": [-0.38, 3.04, -0.18], "Ga20": [1.26, 2.65, -0.95], "Hf144": [1.5, -0.24, 3.01], "In34": [-1.89, -2.16, -1.95], "In26": [-3.33, 0.95, -0.56], "Ga2": [3.37, -0.79, 0.57], "O218": [2.82, 2.18, -0.09], "Zn42": [2.47, 0.2, -2.58], "O90": [2.77, -2.53, -0.11], "O95": [-3.58, -1.04, -1.25], "O249": [3.91, -0.15, -1.17]}, "PBEsol's initial-state changes of the near atoms' lines, with no hole, eV": {"O227 1s": 0.68, "O212 1s": 0.31, "O196 1s": -0.65, "O112 1s": -0.84, "Ga21 2p": 0.42, "O237 1s": 0.45, "In23 3d": -0.04, "Zn51 2p": -0.69, "O197 1s": 0.48, "Ga20 2p": -0.29, "Hf144 4f": 0.34, "In34 3d": -0.4, "In26 3d": -0.08, "Ga2 2p": 0.11, "O218 1s": 0.06, "Zn42 2p": -0.22, "O90 1s": 0.12, "O95 1s": -0.39, "O249 1s": 0.06}}], "agreement_of_the_functionals_on_the_changes": {"margin": 0.1, "all methods": {"on_each_atom's_sign": {"agree": 4, "disagree": 0, "too_close_to_tell": 1}, "on_each_pair's_order": {"agree": 10, "disagree": 0}}, "r²SCAN against HSE06": {"on_each_atom's_sign": {"agree": 4, "disagree": 0, "too_close_to_tell": 1}, "on_each_pair's_order": {"agree": 10, "disagree": 0}, "mean_difference": -0.038, "mean_absolute_difference_as_percent_of_the_mean_size": 3.7, "mean_absolute_difference_in_changes_between_atoms_as_percent_of_their_mean_size": 2.7}, "PBEsol against HSE06": {"on_each_atom's_sign": {"agree": 3, "disagree": 0, "too_close_to_tell": 1}, "on_each_pair's_order": {"agree": 6, "disagree": 0}, "mean_difference": -0.11, "mean_absolute_difference_as_percent_of_the_mean_size": 10.2, "mean_absolute_difference_in_changes_between_atoms_as_percent_of_their_mean_size": 10.4}}, "median minutes for one hole on 32 CPUs, with each functional starting from the last one's orbitals": {"PBEsol": 10.3, "r²SCAN": 9.2, "HSE06": 99.9}, "run_times": ["single points of the ground state in VASP, in PBEsol, then r²SCAN, then HSE06, 3 runs (260 to 261 atoms): 6,881 to 15,284 s each on 32 vCPUs (AMD EPYC, Intel Xeon).", "single points with a core hole in VASP, in PBEsol, then r²SCAN, then HSE06, 17 runs (260 to 261 atoms): 4,663 to 13,306 s each on 32 vCPUs (AMD EPYC, Intel Xeon).", "single points with a core hole in VASP, in PBEsol, then r²SCAN (261 atoms): 3,301 s on 32 vCPUs (AMD EPYC)."]}